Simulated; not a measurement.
{"formula": "Fr2In2(Te4O10)(TeO3)2", "space_group": "P-1", "property": "relaxed structure and formation energy", "method": {"name": "r²SCAN", "program": "our DFT code", "known_error": "On oxides and halides in our tests, it missed measured formation enthalpies by 0.07 eV per atom and volumes by 1% on average."}, "notes": ["The values with spin–orbit coupling rest on a further run, with no atom moved. All the others leave it out. In our tests on six compounds, our DFT code and VASP differed by 0.01 eV per atom on average in the coupling's effect on the formation energy.", "The hull is built from a list of measured and predicted phases of these elements, in the same method. Most of those were relaxed by a learned potential and then loosely by DFT, which in a few left the potential's cell as it was.", "A label such as In1 counts that element's sites, in the structure's order.", "Our list of phases has no other structure of this formula, so none was compared.", "Nearly all the compounds of Fr from which the hull is built are copies of like elements' compounds, so a missing competing phase is likelier than usual.", "Francium has no stable isotope, so this crystal is radioactive.", "The gap in r²SCAN is typically 20 to 30% too narrow, by our tests."], "structure": {"cell": {"a": 5.849, "b": 7.929, "c": 11.416, "alpha": 79.26, "beta": 89.43, "gamma": 69.79}, "sites": [["Fr", "2i", 0.184, 0.6086, 0.3413], ["In", "1a", 0, 0, 0], ["In", "1f", 0.5, 0, 0.5], ["Te", "2i", 0.0755, 0.8287, 0.6537], ["Te", "2i", 0.2169, 0.5159, 0.9212], ["Te", "2i", 0.4868, 0.0215, 0.1663], ["O", "2i", 0.1121, 0.4693, 0.1006], ["O", "2i", 0.1698, 0.7606, 0.921], ["O", "2i", 0.1618, 0.2152, 0.4309], ["O", "2i", 0.222, 0.5808, 0.7357], ["O", "2i", 0.237, 0.1257, 0.8997], ["O", "2i", 0.2792, 0.894, 0.1448], ["O", "2i", 0.3015, 0.812, 0.5364], ["O", "2i", 0.4154, 0.0794, 0.6726]], "relaxed_in": "r²SCAN", "before_relaxation": {"source": "a guess, made by putting other elements into another crystal's structure, with its cell estimated from like compounds, by learned potentials and a fit to DFT's volumes", "space_group": "P-1", "cell": {"a": 5.857, "b": 7.912, "c": 11.402, "alpha": 79.25, "beta": 89.44, "gamma": 69.84}, "sites": [["Fr", "2i", 0.1751, 0.6128, 0.3366], ["In", "1a", 0, 0, 0], ["In", "1f", 0.5, 0, 0.5], ["Te", "2i", 0.0675, 0.8296, 0.6483], ["Te", "2i", 0.2175, 0.5152, 0.9184], ["Te", "2i", 0.4814, 0.0284, 0.161], ["O", "2i", 0.1136, 0.4717, 0.1011], ["O", "2i", 0.1667, 0.7642, 0.9157], ["O", "2i", 0.1696, 0.2258, 0.4321], ["O", "2i", 0.2287, 0.5791, 0.7314], ["O", "2i", 0.2407, 0.1249, 0.904], ["O", "2i", 0.2797, 0.8901, 0.1467], ["O", "2i", 0.2827, 0.8208, 0.5235], ["O", "2i", 0.4081, 0.0616, 0.6765]]}}, "values": {"formation_energy_eV_per_atom": -1.38, "energy_above_hull_meV_per_atom": 0, "band_gap_eV": 3.57, "gap_is_direct": false, "least_direct_gap_eV": 3.61, "density_g_per_cm3": 5.78, "volume_Å3_per_atom": 18.74, "magnetic_order": "none", "formation_energy_with_spin_orbit_eV_per_atom": -1.368, "band_gap_with_spin_orbit_eV": 3.55, "least_direct_gap_with_spin_orbit_eV": 3.59, "dimensions_of_bonding": 3, "is_polar": false, "nearest_neighbours_Å": {"Te–O": 1.86, "In–O": 2.16, "Fr–O": 3.07}, "neighbours": {"Fr": "11 O at 3.07 to 3.94 Å and 6 Te at 4.20 to 4.45 Å [1 more O at 4.47 Å]", "In1 and In2": "6 O at 2.16 to 2.18 Å [InO₆ octahedron, angles 87 to 93°]", "Te1": "3 O (2 at 1.86 and 1 at 1.91 Å) and 3 Fr (1 at 4.20, 1 at 4.21 and 1 at 4.23 Å)", "Te2": "4 O at 1.86 to 2.13 Å", "Te3": "3 O (2 at 1.87 and 1 at 1.88 Å) [TeO₃ trigonal pyramid]", "O1": "2 Te at 1.90 and 2.13 Å (102° apart) and 1 Fr at 3.23 Å", "O2": "1 Te at 1.86 Å and 1 In at 2.17 Å (Te–O–In 148°)", "O3": "1 Te at 1.86 Å, 1 In at 2.16 Å (Te–O–In 122°) and 2 Fr at 3.14 and 3.48 Å", "O4": "2 Te at 1.91 and 2.09 Å (120° apart) and 2 Fr at 3.42 and 3.45 Å", "O5 and O8": "1 Te at 1.87 to 1.88 Å, 1 In at 2.17 to 2.18 Å (Te–O–In 120 to 138°) and 1 Fr at 3.51 to 3.53 Å", "O6": "1 Te at 1.87 Å, 1 In at 2.17 Å (Te–O–In 120°) and 1 Fr at 3.07 Å", "O7": "1 Te at 1.86 Å, 1 In at 2.17 Å (Te–O–In 122°) and 2 Fr at 3.19 and 3.68 Å"}, "lowest_mixture_of_other_formulas": [{"formula": "Fr2Te4O9", "space_group": "I-42d", "share_of_atoms": 0.577, "formation_energy_eV_per_atom": -1.308, "structure_is_by_analogy": true}, {"formula": "In2(TeO3)3", "space_group": "Pnma", "share_of_atoms": 0.359, "formation_energy_eV_per_atom": -1.386, "structure_is_from": "the Materials Project"}, {"formula": "In2O3", "space_group": "Ia-3", "share_of_atoms": 0.064, "formation_energy_eV_per_atom": -1.851, "structure_is_from": "the Materials Project"}], "energy_above_that_mixture_meV_per_atom": -10}, "notes_on_the_results": {"notes": ["DFT reaches this structure both by itself and after a learned potential has taken the relaxation's first steps. No distortion of lower symmetry was looked for, except any that an order of spins or orbitals brings, so the crystal may be unstable against one.", "Through its 6 O, each In shares corners with 6 Te. Through its 3 O, Te1 shares corners with 2 In and 1 Te (Te–O–Te 120°). Through its 4 O, Te2 shares an edge with 1 Te, and corners with 1 In and 1 Te (Te–O–Te 120°). Through its 3 O, Te3 shares corners with 3 In. That count leaves out Fr.", "The formation energy is relative to bcc Fr (a calculated form, as the solid has never been made), tetragonal In, trigonal Te and O₂ molecules.", "The relaxed crystal is itself among the listed phases, one built by analogy with a form of CsInTe₃O₈.", "No moments survive from a start with parallel spins.", "The band gap is indirect, from a point near k = (0.24, 0.55, 0.46) to the zone-boundary point k = (0.5, 0.5, 0). The least direct gap lies at a point near k = (0.55, 0.36, 0.42). Here k is in the reciprocal axes of the conventional cell."]}, "run_times": {"relaxation_and_ground_state": ["The learned potential PET-MAD, first guess at the structure, which DFT may not use (26 atoms): 17 s on 4 vCPUs (AMD EPYC).", "Our DFT code, r²SCAN single point, 3 runs (26 atoms): from 42 s (100 k-points) to 74 s (24 k-points, spin-polarised) on 16 vCPUs (Intel Xeon), summing to 2.8 min.", "Our DFT code, r²SCAN single point (26 atoms, 18 k-points): 52 s on 4 vCPUs (Intel Xeon).", "Our DFT code, r²SCAN relaxation, 3 runs (26 atoms): from 85 s (18 k-points, 6 steps) to 2.4 min (24 k-points, 11 steps) on 16 vCPUs (Intel Xeon), summing to 6.0 min.", "Our DFT code, r²SCAN single point with band energies, 3 runs (26 atoms, 24 k-points): from 39 s (bands at 60 k-points) to 54 s (bands at 111 k-points) on 16 vCPUs (Intel Xeon), summing to 2.3 min.", "Our DFT code, r²SCAN+SOC single point with band energies (26 atoms, 18 k-points, bands at 15 k-points): 2.7 min on 16 vCPUs (Intel Xeon).", "Together these used 3.8 vCPU-hours."]}}